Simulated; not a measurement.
{"material": "amorphous SiO₂/largely crystalline HfO₂ with an oxide layer of 75% Zr and 25% Sc", "family": "dipole layers between amorphous silica and largely crystalline hafnia", "design": {"dopant": "Zr", "codopant": "Sc", "share": 25}, "added_cations_1e14_per_cm2": {"Sc": 1.81, "Zr": 5.44}, "method": "Learned potentials made this structure. NEP89 quenched the two films, and PET-MAD relaxed them, and then, with every mass set to 25 u, melted the middle of the stack at 5000 K, held it at 3200 K for 4.5 ps, cooled it to 1400 K in 9 ps and then to 100 K, and relaxed it. r²SCAN at 500 eV (PAW, Γ point, dipole correction) then relaxed it for up to 12 steps, towards 0.12 eV/Å. Atoms tagged 0 stayed where the potentials put them, and those tagged 2 moved as one body. The undoped stacks' and crystalline oxides' values were calculated beforehand in the DFT code, with the same PAW files. A threshold shift is the vacuum step of a blank, which is the same stack with a layer of HfO₂, less this stack's.", "check_against_measurements": "This method missed its check: for six elements, differences between mean shifts were 0.32 V off, where 0.25 was allowed and predicting no change gives 0.44. That supports a large change's direction, and not its size. The other quantities are unchecked. Measured with Sc alone, in other stacks: −0.05 V for a whole film of its oxide, with fixed charge taken out (Adachi et al., ECS Transactions 11(4), 157, 2007). No measured shift was compared for Zr.", "limits": "There is no silicon channel, gate metal or fixed charge, and the layer was put at the interface by hand. The potentials have no explicit long-range electrostatics. PET-MAD's energies favour large dipoles more than r²SCAN's do, so it probably exaggerates differences between layers. The slab's free faces can set its gap. The melt's height is fixed by an assumed volume for each oxide, which the added thickness mostly repeats.", "note": "This is one small glass. Its step scatters from glass to glass by 0.6 to 1.2 V, depending on the layer, so only the mean of many is a prediction. A state's shares are as the DFT code divides it among the atoms, and another division would give other shares.", "zero_of_the_shifts": "The blank only adds HfO₂ to HfO₂, which should shift nothing, yet its vacuum step lies 0.26 ± 0.05 V from that of the stack with no layer, for an unknown cause. So the zero of these shifts is unsure by about that much, and those from the blank were mostly more negative than the measured ones. This layer's mean shift is negative from the blank and positive from the stack with no layer, so the calculation doesn't show which way it moves a threshold.", "threshold_shift_of_all_cells_V": {"mean": -0.095, "standard_error": 0.066, "cells": 127, "mean_from_the_stack_with_no_layer": 0.167}, "r2SCAN": {"vacuum_step_hafnia_less_silica_eV": -1.643, "slab_gap_eV": 4.308, "highest_filled_state_shares": {"O": 0.94, "Si": 0.0, "Hf": 0.02, "Zr": 0.03, "Sc": 0.01}, "lowest_empty_state_shares": {"O": 0.4, "Si": 0.0, "Hf": 0.57, "Zr": 0.03, "Sc": 0.0}, "threshold_shift_V": 0.182, "largest_force_left_eV_per_angstrom": 0.11, "dopants": {"Sc": {"effective_coordination_number": 3.82, "oxygen_bond_angstrom": 2.021, "share_of_its_oxygens_on_Si": 0.33, "share_of_its_oxygens_on_Hf": 0.22}, "Zr": {"effective_coordination_number": 4.85, "oxygen_bond_angstrom": 2.049, "share_of_its_oxygens_on_Si": 0.24, "share_of_its_oxygens_on_Hf": 0.56}}, "Si_O_Si_bridges": 44, "oxygens_on_one_Si": 8, "O_O_bonds": 0}, "structure_from_the_learned_potentials": {"cell_angstrom": [10.5, 10.5, 29.0], "elements": "O Si O O O O O O O O O O O Si Si Si O O Si Si O O O O Si Si O Si Si O Si O Si O O O O Si O Si Si O O O Si O O O O O Si O O O O O O O Si O Si O Si O O Si Si Si Si O O O Hf O O Hf Hf O O O O O O O O O O O O Hf O O O Hf O Hf O O O O O O Hf O Hf O O Hf Hf Hf O O Hf O O O Hf Hf O O O O Hf O Hf Hf O Hf O Hf O Hf O O Hf Hf O O O Hf O O O Hf Zr O O O O O Zr O O Zr O O O Zr Sc O O Zr Zr O O Sc O", "tags": "01100111000100001100110111110001100100111000001010010110000111100011001111121122222111212221111211212221112211212222112211212122112221122211121211111111111111111111111", "positions_angstrom": [[9.02, 7.674, 6.052], [9.346, 9.302, 12.076], [3.142, 7.007, 10.721], [6.569, 7.898, 8.661], [5.704, 0.952, 7.703], [3.612, 8.924, 12.34], [8.433, 8.927, 13.373], [2.636, 1.88, 9.435], [7.184, 9.766, 6.114], [5.627, 4.313, 5.486], [6.888, 3.154, 7.37], [1.296, 3.2, 11.219], [9.786, 10.264, 6.011], [10.114, 6.482, 6.39], [3.222, 9.884, 6.332], [6.782, 3.162, 5.742], [9.785, 0.356, 12.01], [2.143, 7.027, 13.301], [4.653, 4.762, 6.751], [9.652, 3.538, 6.026], [5.807, 6.079, 10.442], [0.906, 5.84, 10.686], [3.261, 10.345, 7.884], [5.798, 2.349, 9.737], [5.942, 5.792, 12.048], [2.234, 6.125, 9.746], [2.075, 9.881, 10.195], [0.847, 7.877, 13.794], [9.175, 4.836, 8.648], [6.327, 1.685, 5.251], [5.993, 0.391, 6.179], [6.944, 10.363, 9.874], [3.153, 10.176, 11.419], [0.166, 2.249, 5.885], [3.303, 5.57, 6.327], [0.248, 8.491, 12.413], [5.41, 5.811, 7.717], [2.508, 6.942, 6.744], [4.485, 0.139, 10.618], [5.232, 2.809, 12.441], [7.696, 8.999, 9.387], [2.224, 7.022, 8.336], [3.272, 8.268, 6.251], [9.987, 6.098, 7.982], [8.67, 9.215, 6.542], [1.891, 0.118, 5.71], [8.61, 8.657, 10.711], [4.352, 3.371, 7.588], [6.192, 1.547, 11.976], [10.084, 5.055, 5.579], [0.534, 0.724, 6.414], [9.593, 4.234, 10.104], [1.067, 7.062, 6.032], [2.46, 0.765, 12.345], [6.034, 4.209, 12.347], [8.748, 9.251, 8.164], [8.274, 3.358, 5.17], [9.363, 3.619, 7.609], [5.638, 2.512, 8.176], [3.902, 3.06, 11.5], [5.898, 0.895, 10.53], [4.635, 6.471, 12.77], [0.211, 4.468, 11.247], [4.597, 10.316, 5.611], [0.81, 0.624, 8.043], [6.348, 6.304, 8.917], [2.742, 3.165, 10.395], [3.361, 7.328, 12.285], [2.168, 0.381, 8.933], [7.698, 5.417, 8.912], [3.7, 10.362, 15.894], [2.808, 4.587, 9.561], [3.365, 4.919, 16.223], [0.198, 3.746, 19.821], [1.181, 8.917, 14.988], [1.892, 0.816, 23.397], [1.782, 10.46, 19.69], [5.372, 3.696, 18.321], [3.641, 7.214, 23.829], [3.64, 10.022, 23.77], [7.139, 10.023, 23.777], [7.142, 1.965, 23.828], [3.641, 4.772, 23.775], [7.215, 6.304, 20.058], [5.326, 1.149, 18.029], [1.692, 6.597, 18.176], [8.881, 4.819, 21.821], [0.093, 1.016, 19.868], [8.89, 7.54, 22.013], [8.89, 0.818, 23.4], [5.39, 10.067, 21.816], [7.059, 0.92, 19.919], [10.218, 6.836, 14.429], [5.317, 10.262, 19.639], [1.738, 9.166, 18.047], [1.891, 6.066, 23.402], [3.816, 7.061, 16.527], [6.996, 7.615, 15.987], [8.88, 10.067, 21.815], [8.831, 1.31, 18.098], [7.139, 4.774, 23.783], [5.39, 4.818, 21.82], [5.392, 0.817, 23.401], [6.131, 6.01, 17.913], [1.92, 5.14, 19.693], [3.547, 0.964, 19.813], [3.641, 1.962, 23.827], [0.142, 3.403, 22.301], [10.409, 2.564, 18.122], [0.06, 7.696, 18.643], [1.889, 4.814, 21.819], [2.377, 4.152, 17.988], [3.643, 8.652, 22.298], [1.892, 2.288, 22.01], [5.391, 7.539, 22.016], [1.888, 10.063, 21.814], [3.375, 7.768, 18.326], [8.863, 5.115, 19.715], [0.139, 10.022, 23.767], [0.142, 7.214, 23.827], [5.329, 8.809, 18.065], [3.734, 2.79, 16.405], [0.142, 8.651, 22.297], [0.164, 8.978, 20.192], [7.141, 3.408, 22.304], [8.865, 10.408, 19.687], [7.142, 7.216, 23.83], [3.642, 3.403, 22.301], [0.11, 6.262, 20.087], [7.065, 2.375, 18.478], [0.143, 1.963, 23.826], [8.89, 6.069, 23.405], [5.393, 2.29, 22.015], [3.778, 6.251, 19.619], [5.51, 5.109, 19.737], [5.392, 6.068, 23.405], [8.891, 2.291, 22.013], [0.14, 4.773, 23.772], [3.602, 8.959, 20.093], [3.626, 2.506, 18.419], [3.576, 3.717, 20.191], [1.891, 7.537, 22.012], [8.512, 3.881, 18.135], [7.141, 8.657, 22.301], [7.259, 7.672, 18.398], [8.952, 9.018, 18.21], [7.07, 8.936, 20.074], [4.846, 2.394, 13.93], [8.389, 5.244, 15.203], [0.992, 1.278, 14.695], [5.248, 1.502, 15.639], [1.855, 4.985, 15.053], [7.204, 6.472, 12.779], [1.774, 0.068, 15.977], [8.982, 6.501, 18.125], [1.69, 1.358, 17.87], [5.193, 4.928, 15.424], [6.829, 4.754, 16.401], [0.727, 1.47, 12.749], [7.134, 3.675, 20.201], [6.23, 10.312, 15.42], [10.41, 4.682, 14.828], [8.103, 7.232, 14.346], [10.246, 4.276, 12.794], [10.433, 3.409, 16.336], [5.249, 8.787, 15.954], [6.808, 2.697, 16.377]]}, "structure_after_r2SCAN": {"cell_angstrom": [10.5, 10.5, 29.0], "elements": "O Si O O O O O O O O O O O Si Si Si O O Si Si O O O O Si Si O Si Si O Si O Si O O O O Si O Si Si O O O Si O O O O O Si O O O O O O O Si O Si O Si O O Si Si Si Si O O O Hf O O Hf Hf O O O O O O O O O O O O Hf O O O Hf O Hf O O O O O O Hf O Hf O O Hf Hf Hf O O Hf O O O Hf Hf O O O O Hf O Hf Hf O Hf O Hf O Hf O O Hf Hf O O O Hf O O O Hf Zr O O O O O Zr O O Zr O O O Zr Sc O O Zr Zr O O Sc O", "tags": "01100111000100001100110111110001100100111000001010010110000111100011001111121122222111212221111211212221112211212222112211212122112221122211121211111111111111111111111", "positions_angstrom": [[9.02, 7.674, 6.052], [9.296, 9.378, 11.947], [3.024, 7.095, 10.722], [6.569, 7.898, 8.661], [5.704, 0.952, 7.703], [3.597, 8.994, 12.373], [8.387, 9.104, 13.275], [2.626, 1.902, 9.393], [7.184, 9.766, 6.114], [5.627, 4.313, 5.486], [6.888, 3.154, 7.37], [1.305, 3.248, 11.172], [9.786, 10.264, 6.011], [10.114, 6.482, 6.39], [3.222, 9.884, 6.332], [6.782, 3.162, 5.742], [9.721, 0.419, 11.764], [2.042, 7.172, 13.313], [4.653, 4.762, 6.751], [9.652, 3.538, 6.026], [5.697, 6.077, 10.386], [0.846, 5.858, 10.668], [3.261, 10.345, 7.884], [5.852, 2.364, 9.727], [5.834, 5.882, 11.995], [2.18, 6.163, 9.737], [2.088, 9.927, 10.223], [0.671, 7.966, 13.704], [9.175, 4.836, 8.648], [6.327, 1.685, 5.251], [5.993, 0.391, 6.179], [6.913, 10.363, 9.899], [3.131, 10.266, 11.463], [0.166, 2.249, 5.885], [3.303, 5.57, 6.327], [0.18, 8.55, 12.276], [5.41, 5.811, 7.717], [2.508, 6.942, 6.744], [4.477, 0.237, 10.693], [5.206, 2.926, 12.352], [7.664, 9.009, 9.36], [2.224, 7.022, 8.336], [3.272, 8.268, 6.251], [9.987, 6.098, 7.982], [8.67, 9.215, 6.542], [1.891, 0.118, 5.71], [8.566, 8.626, 10.661], [4.352, 3.371, 7.588], [6.208, 1.661, 11.986], [10.084, 5.055, 5.579], [0.534, 0.724, 6.414], [9.583, 4.178, 10.057], [1.067, 7.062, 6.032], [2.394, 0.837, 12.373], [6.035, 4.317, 12.348], [8.748, 9.251, 8.164], [8.274, 3.358, 5.17], [9.363, 3.619, 7.609], [5.638, 2.512, 8.176], [3.942, 3.177, 11.34], [5.918, 0.94, 10.564], [4.5, 6.497, 12.718], [0.177, 4.467, 11.184], [4.597, 10.316, 5.611], [0.81, 0.624, 8.043], [6.348, 6.304, 8.917], [2.729, 3.215, 10.309], [3.255, 7.413, 12.276], [2.168, 0.381, 8.933], [7.698, 5.417, 8.912], [3.298, 10.509, 15.708], [2.747, 4.64, 9.493], [3.002, 5.056, 15.915], [-0.302, 4.02, 19.545], [0.875, 9.065, 14.866], [1.358, 1.108, 23.081], [1.281, 10.718, 19.393], [4.849, 3.923, 18.037], [3.108, 7.507, 23.513], [3.107, 10.314, 23.453], [6.606, 10.316, 23.461], [6.609, 2.258, 23.512], [3.108, 5.065, 23.458], [6.701, 6.591, 19.748], [4.847, 1.365, 17.763], [1.173, 6.866, 17.879], [8.348, 5.112, 21.505], [-0.43, 1.272, 19.582], [8.357, 7.833, 21.697], [8.357, 1.111, 23.083], [4.856, 10.36, 21.5], [6.535, 1.176, 19.673], [10.009, 6.933, 14.281], [4.81, 10.485, 19.331], [1.228, 9.432, 17.735], [1.358, 6.359, 23.086], [3.362, 7.205, 16.243], [6.599, 7.826, 15.751], [8.347, 10.36, 21.499], [8.292, 1.536, 17.839], [6.606, 5.067, 23.467], [4.857, 5.111, 21.504], [4.859, 1.11, 23.085], [5.69, 6.191, 17.597], [1.421, 5.406, 19.37], [3.051, 1.217, 19.541], [3.108, 2.255, 23.511], [-0.391, 3.696, 21.985], [9.88, 2.769, 17.921], [-0.455, 7.954, 18.335], [1.356, 5.107, 21.503], [1.928, 4.421, 17.675], [3.11, 8.945, 21.982], [1.359, 2.581, 21.694], [4.858, 7.832, 21.7], [1.355, 10.356, 21.498], [2.866, 8.01, 17.979], [8.35, 5.404, 19.408], [-0.394, 10.315, 23.451], [-0.391, 7.507, 23.511], [4.832, 9.012, 17.738], [3.269, 2.934, 16.132], [-0.392, 8.944, 21.981], [-0.36, 9.25, 19.875], [6.608, 3.701, 21.988], [8.331, 10.643, 19.384], [6.609, 7.509, 23.514], [3.109, 3.696, 21.985], [-0.412, 6.539, 19.782], [6.552, 2.619, 18.243], [-0.39, 2.256, 23.51], [8.357, 6.361, 23.088], [4.86, 2.583, 21.699], [3.279, 6.518, 19.282], [5.0, 5.374, 19.415], [4.859, 6.36, 23.089], [8.358, 2.584, 21.697], [-0.393, 5.065, 23.456], [3.07, 9.215, 19.76], [3.112, 2.742, 18.143], [3.04, 3.99, 19.889], [1.358, 7.83, 21.696], [8.034, 4.11, 17.866], [6.608, 8.95, 21.985], [6.748, 7.916, 18.057], [8.428, 9.262, 17.898], [6.55, 9.203, 19.752], [4.608, 2.537, 13.766], [8.054, 5.433, 14.97], [0.589, 1.464, 14.504], [4.853, 1.625, 15.471], [1.517, 5.014, 14.735], [7.055, 6.714, 12.624], [1.376, 0.273, 15.794], [8.489, 6.742, 17.798], [1.21, 1.602, 17.641], [4.834, 5.077, 15.138], [6.461, 4.936, 16.123], [0.596, 1.566, 12.563], [6.612, 3.965, 19.897], [5.805, 10.44, 15.136], [10.064, 4.77, 14.622], [7.884, 7.448, 14.232], [10.077, 4.204, 12.658], [10.015, 3.552, 16.135], [4.784, 8.922, 15.591], [6.38, 2.883, 16.153]]}, "run_times": ["melt and quench of 2 cells with the learned potential PET-MAD, 64 runs (167 atoms): 2,352 to 5,204 s each on 4 vCPUs (AMD EPYC, Intel Xeon).", "r²SCAN relaxation, 128 runs (167 atoms): 99 to 1,208 s each on 16 vCPUs (AMD EPYC, Intel Xeon).", "HSE06 single point, 4 runs (167 atoms): 460 to 646 s each on 16 vCPUs (AMD EPYC)."]}